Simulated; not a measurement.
{"formula": "LiUO2(PO4)·4H2O", "space_group": "P4/n", "property": "spin–orbit splittings at the band edges", "method": {"name": "r²SCAN with spin–orbit coupling", "program": "dft", "known_error": "In our tests on 11 semiconductors with no atom heavier than tellurium, r²SCAN's split-off energies were typically 5% under the measured ones (in Carrier and Wei, arXiv:cond-mat/0403409), while its gaps are usually too narrow, and its spin splittings have had only one test against measurement (Sakano et al., arXiv:1205.3005)."}, "notes": ["The bands, and so the gap, were made self-consistent with spin–orbit coupling, with no atom moved.", "The crystal has an inversion, which with time reversal keeps every level twofold, so no band's spins are split.", "Coordinates of k are in the reciprocal axes of the conventional cell.", "The remaining notes are on the crystal's structure and ground state.", "Where empty 5f levels set the gap, that in r²SCAN+rVV10 can be far narrower than a hybrid functional's, and we haven't tested it against measurement.", "With spin–orbit coupling a gap in r²SCAN+rVV10 is usually too narrow, so it needn't be nearer the real one than the gap without."], "values": {"r²SCAN_gap_without_the_coupling_eV": 2.89, "r²SCAN_gap_with_the_coupling_eV": 2.59, "valence_top_at": "near k = (0.33, 0.31, 0)", "conduction_bottom_at": "near k = (0.42, 0.42, 0.5)", "valence_spin_splitting_meV": 0, "valence_spin_splitting_coefficient_α_eV_Å": 0, "conduction_spin_splitting_meV": 0, "conduction_spin_splitting_coefficient_α_eV_Å": 0}, "structure": {"origin_choice": 2, "cell": {"a": 6.874, "c": 8.987}, "sites": [["Li", "2a", 0.25, 0.75, 0], ["U", "2c", 0.25, 0.25, 0.3989], ["H", "8g", 0.0807, 0.1058, 0.8838], ["H", "8g", 0.0761, 0.8348, 0.2293], ["P", "2b", 0.25, 0.75, 0.5], ["O", "2c", 0.25, 0.25, 0.2003], ["O", "2c", 0.25, 0.25, 0.5973], ["O", "8g", 0.0308, 0.8063, 0.1284], ["O", "8g", 0.0798, 0.6924, 0.6021]], "relaxed_in": "r²SCAN+rVV10", "starting_structure": "a measured one from the Crystallography Open Database"}, "ground_state": {"method": "r²SCAN+rVV10", "program": "dft", "energy_above_hull_meV_per_atom": 0, "magnetic_order": "none"}, "notes_on_the_results": {"notes": ["Without the coupling, neither edge is a threefold level that lies clear of the other bands, so no split-off energy is given."]}, "run_times": {"this_property": ["r²SCAN single point (42 atoms, 36 k-points): 18 s on 4 vCPUs (AMD EPYC).", "r²SCAN single point (42 atoms, 96 k-points): 12 s on 16 vCPUs (AMD EPYC).", "r²SCAN single point with band energies, 2 runs (42 atoms, 36 k-points): 9 s (bands at 6 k-points) and 14 s (bands at 39 k-points) on 16 vCPUs (AMD EPYC).", "r²SCAN+SOC single point with band energies (42 atoms, 36 k-points, with a search for the band edges over many further k-points): 12 min on 16 vCPUs (AMD EPYC).", "Together these used 3.3 vCPU-hours."]}}